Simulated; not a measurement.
{"formula": "TiNi3", "space_group": "P6_3/mmc", "property": "plasma frequency and Fermi velocity", "method": {"name": "r²SCAN", "program": "The DFT code and BoltzTraP2 26.3.1", "known_error": "In our tests on 28 metals, its plasma frequencies missed the measured ones by 13% in the median and were mostly too high, most of all in the magnets Fe and FeSn, at 1.7 and 2.6 times the measured."}, "notes": ["BoltzTraP2 interpolated the bands from 222 irreducible k-points. The sums over the Fermi surface are at 300 K, without spin–orbit coupling. The plasma frequency is Drude's, unscreened. All electrons are taken to have one mean free path λ, which isn't calculated. Correlations that make electrons heavier are left out."], "structure": {"cell": {"a": 5.053, "c": 8.237}, "sites": [["Ti", "2a", 0, 0, 0], ["Ti", "2c", "1/3", "2/3", 0.25], ["Ni", "6g", 0.5, 0, 0], ["Ni", "6h", 0.8278, 0.6556, 0.25]], "relaxed_in": "r²SCAN", "starting_structure": "a measured one from the Crystallography Open Database"}, "values": {"plasma_frequency_eV": 1.99, "rms_fermi_velocity_1e5_m_per_s": 3.12, "resistivity_times_mean_free_path_1e-16_ohm_m2": 48.0, "lowest_plasma_frequency_eV": 1.87, "highest_plasma_frequency_eV": 2.21, "resistivity_times_mean_free_path_along_best_axis_1e-16_ohm_m2": 33.2, "resistivity_times_mean_free_path_along_worst_axis_1e-16_ohm_m2": 61.9}, "ground_state": {"method": "r²SCAN", "program": "dft", "energy_above_hull_meV_per_atom": 0, "magnetic_order": "none"}, "notes_on_the_results": {"notes": ["The plasma frequency is 1.87 eV in the ab plane and 2.21 along c, with a root mean square of 1.99.", "The resistivity times λ is 61.9 × 10⁻¹⁶ Ω m² in the ab plane and 33.2 along c, with a harmonic mean of 48.0."]}, "run_times": {"this_property": ["r²SCAN single point with band energies, 5 runs (16 atoms, 320 k-points): from 9 s (bands at 48 k-points) to 27 s (bands at 320 k-points) on 16 vCPUs (AMD EPYC), summing to 1.7 min.", "BoltzTraP2, band interpolation and Boltzmann transport, 3 runs (16 atoms, 9 bands): from 3 s (48 irreducible k-points) to 4 s (222 irreducible k-points) on 4 vCPUs (Intel Xeon), summing to 10 s.", "Together these used 27 vCPU-minutes."]}}